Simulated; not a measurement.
{"formula": "LaPd4B", "space_group": "P6/mmm", "property": "electric field gradients and quadrupole couplings", "method": {"name": "r²SCAN", "program": "our DFT code", "known_error": "In our tests on 74 crystals, 83 quadrupole couplings of various elements lay typically 10% from the measured ones, and within 25% four times in five, though small ones can be far off."}, "notes": ["The gradients are for atoms at rest. Vzz is the tensor's principal value of largest size. A coupling is the size of eQVzz/h, for the isotope's tabulated quadrupole moment Q (Stone, IAEA, INDC(NDS)-0833, 2021). A site's number counts its element's sites in the structure's order."], "caution": "Some of these results are doubtful; see the notes after them.", "values": {"sites": {"La1": {"Vzz_1e21_V_per_m2": 14.5, "asymmetry": 0.0, "isotope": "139La", "quadrupole_coupling_size_MHz": 72.2, "highest_NQR_line_MHz": 15.5}, "La2": {"Vzz_1e21_V_per_m2": 19.4, "asymmetry": 0.0, "isotope": "139La", "quadrupole_coupling_size_MHz": 96.8, "highest_NQR_line_MHz": 20.7}, "Pd1": {"Vzz_1e21_V_per_m2": -8.05, "asymmetry": 0.0, "isotope": "105Pd", "quadrupole_coupling_size_MHz": 128, "highest_NQR_line_MHz": 38.5}, "Pd2": {"Vzz_1e21_V_per_m2": -10.6, "asymmetry": 0.91, "isotope": "105Pd", "quadrupole_coupling_size_MHz": 168, "highest_NQR_line_MHz": 45.2}, "B": {"Vzz_1e21_V_per_m2": -0.51, "asymmetry": 0.0, "Vzz_axis": "along c", "isotope": "11B", "quadrupole_coupling_size_MHz": 0.501, "highest_NQR_line_MHz": 0.251}}}, "structure": {"cell": {"a": 5.479, "c": 7.64}, "sites": [["La", "1a", 0, 0, 0], ["La", "1b", 0, 0, 0.5], ["Pd", "2c", "1/3", "2/3", 0], ["Pd", "6i", 0.5, 0, 0.3034], ["B", "2d", "1/3", "2/3", 0.5]], "relaxed_in": "r²SCAN", "starting_structure": "a calculated one, made by putting other elements into a structure from the Materials Project or the Crystallography Open Database and relaxing it with the learned potential PET-OMat"}, "ground_state": {"method": "r²SCAN", "program": "our DFT code", "energy_above_hull_meV_per_atom": 0, "magnetic_order": "none"}, "notes_on_the_results": {"notes": ["By Löwdin's projections, B's p orbital along the axis of Vzz holds 0.93 electrons, and the two across it 0.79 each on average. These counts move charge from anions to cations, so they compare only between sites with like neighbours, and to about 0.03 electron. In our tests an imbalance of under 0.2 electron followed the gradient poorly.", "The gradient at Pd1 and Pd2 is what is left of large parts that cancel. In our repeats of gradients over 0.3 × 10²¹ V/m² that passed our other checks, our DFT code's and VASP's sizes differed by over a quarter at 3 of 36 sites of Pd and 12 of 55 of Pt.", "At La1, La2, Pd1 and Pd2, a coarser mesh of k-points may change the gradient by up to a quarter, or by 0.04 × 10²¹ V/m² where it is small.", "Where the asymmetry is near 1, Vzz's sign and axis say little."]}, "run_times": {"this_property": ["Our DFT code, r²SCAN single point with electric field gradients (12 atoms, 1,296 k-points): 9 s on 16 vCPUs (AMD EPYC).", "Our DFT code, r²SCAN single point with electric field gradients (12 atoms, 567 k-points): 17 s on 4 vCPUs (AMD EPYC).", "Our DFT code, r²SCAN single point (12 atoms, 567 k-points): 29 s on 4 vCPUs (AMD EPYC).", "Together these used 5.5 vCPU-minutes."]}}